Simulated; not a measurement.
{"material": "amorphous Ti₀.₈Zn₀.₂O₁.₈ on monolayer WS₂", "family": "amorphous insulators on monolayer channels", "design": {"channel": "WS2", "host": "Ti", "guest": "Zn", "share": 0.2, "nitrogen": 0}, "what": "one cell of amorphous Ti₀.₈Zn₀.₂O₁.₈", "formula": "Ti32Zn8O72", "method": "Quenched from the melt with the learned potential PET-MAD, which also gave the vibrations, and relaxed with its cell in r²SCAN (our DFT code). The gap with vibrations is from one snapshot, so its difference from the gap at rest is noisy. A gap is at Γ. It passes over one filled level for every 20 anions, and up to as many empty ones that are spread over fewer than ten atoms. Our DFT code is version 0.2.0, and VASP is version 6.6.1, in our patched build r10. PET-MAD gives forces in two ways, as the gradient of its energy and by a quicker direct prediction, which needn't agree with it. This cell was quenched with the gradient, and the glasses in the method's own check against measurements with the direct forces. The optical permittivity is from r²SCAN in VASP.", "check_against_measurements": {"summary": "This method failed its check, against 20 barriers for holes by photoemission on MoS₂ and WS₂ of one or more layers. A change of insulator was 1.31 eV off (root mean square), where 0.5 was allowed and predicting no change gives 1.28. The values were 1.0 eV off, and the worst, one each of TiO₂ and ZnO, 2.5 eV. Three changes of channel on silica were 0.95 eV off, against 0.57. Six conduction edges by internal photoemission were from 0.4 eV too low to 1.4 eV too high. These figures are from before hydrogen was tethered to the anions in the melt. The channel's gap, which the barrier for electrons subtracts, is unchecked, as are the density, the permittivity and the bonds.", "properties": {}}, "caveats": ["By our own rule, a cell is partly crystallised if its cations' strongest Bragg peak is over half a perfect crystal's. Glassy ones have 0.15 to 0.4 of it, and some lie between.", "The hybrid's gaps of these glasses can miss those of real films by about 2 eV either way. Silica's is 9.9 eV against a measured 8.9 (Afanas'ev and Stesmans, 2000)."], "quench_ps": 13.8, "partly_crystallised": false, "density_g_cm3": 3.618, "optical_permittivity_zz": 4.568, "gap_ev": {"r2scan": 3.276, "hse06": 4.521, "dielectric_dependent_pbe0": 4.98, "dielectric_dependent_pbe0_with_vibrations": 4.619}, "cations": {"Ti": {"anions_around": 5.25, "median_bond_angstrom": 1.905}, "Zn": {"anions_around": 4.125, "median_bond_angstrom": 1.976}}, "largest_force_left_ev_angstrom": 0.053, "structure_from_learned_potential": {"lattice_angstrom": [[11.39, 0.0, 0.0], [0.0, 11.39, 0.0], [0.0, 0.0, 11.39]], "sites_fractional": [["Zn", 0.5978, 0.2993, 0.8653], ["Ti", 0.6829, 0.6644, 0.2691], ["O", 0.4429, 0.6354, 0.056], ["Ti", 0.5083, 0.6489, 0.6177], ["O", 0.8661, 0.7636, 0.6185], ["O", 0.0835, 0.0035, 0.0675], ["Zn", 0.8915, 0.809, 0.787], ["Ti", 0.2922, 0.854, 0.5677], ["Zn", 0.7211, 0.0423, 0.8733], ["O", 0.4656, 0.0998, 0.1625], ["Ti", 0.4504, 0.2741, 0.3929], ["O", 0.2354, 0.1662, 0.6994], ["O", 0.9763, 0.088, 0.5916], ["O", 0.5835, 0.2181, 0.2935], ["O", 0.9236, 0.3598, 0.2774], ["O", 0.5316, 0.3908, 0.1426], ["O", 0.5567, 0.7122, 0.8764], ["O", 0.2043, 0.9827, 0.5304], ["O", 0.2157, 0.4459, 0.5257], ["Zn", 0.626, 0.431, 0.2957], ["O", 0.7265, 0.3934, 0.6473], ["O", 0.1436, 0.1867, 0.4965], ["O", 0.4503, 0.6289, 0.4737], ["Ti", 0.0791, 0.1829, 0.6863], ["O", 0.0045, 0.6043, 0.0718], ["Ti", 0.8261, 0.0432, 0.6285], ["O", 0.3765, 0.2771, 0.537], ["O", 0.0788, 0.7677, 0.2238], ["O", 0.1005, 0.5288, 0.8744], ["O", 0.8374, 0.9651, 0.7642], ["O", 0.5369, 0.5915, 0.2661], ["Ti", 0.9341, 0.5044, 0.3465], ["Zn", 0.2392, 0.4759, 0.3666], ["Ti", 0.8352, 0.8127, 0.4729], ["O", 0.2272, 0.7612, 0.0729], ["O", 0.3967, 0.4399, 0.966], ["Ti", 0.2222, 0.4343, 0.9314], ["Ti", 0.5386, 0.1068, 0.6611], ["O", 0.9364, 0.7004, 0.3968], ["Ti", 0.4193, 0.7047, 0.3347], ["Ti", 0.0746, 0.7966, 0.3845], ["Zn", 0.4939, 0.8614, 0.8001], ["O", 0.7025, 0.7602, 0.3938], ["O", 0.0371, 0.3315, 0.6804], ["O", 0.3792, 0.8555, 0.4035], ["O", 0.2675, 0.118, 0.9779], ["Ti", 0.1448, 0.451, 0.6578], ["O", 0.1445, 0.9484, 0.3181], ["O", 0.1081, 0.6122, 0.6614], ["Ti", 0.2911, 0.1328, 0.5512], ["Ti", 0.9462, 0.5772, 0.9171], ["O", 0.0054, 0.1319, 0.3146], ["O", 0.5851, 0.0011, 0.7701], ["O", 0.8162, 0.698, 0.9026], ["Ti", 0.4198, 0.9835, 0.2982], ["Ti", 0.4549, 0.5734, 0.8826], ["O", 0.8737, 0.4385, 0.9622], ["Ti", 0.1025, 0.1491, 0.984], ["Ti", 0.3833, 0.7969, 0.0704], ["O", 0.6639, 0.631, 0.6493], ["Ti", 0.5753, 0.2356, 0.1319], ["O", 0.0312, 0.7417, 0.8555], ["O", 0.2587, 0.4045, 0.7678], ["O", 0.76, 0.9729, 0.4956], ["O", 0.955, 0.2035, 0.0779], ["O", 0.1928, 0.7535, 0.4803], ["O", 0.5714, 0.9793, 0.3328], ["O", 0.8821, 0.5454, 0.7577], ["O", 0.3691, 0.3808, 0.3019], ["O", 0.2224, 0.8205, 0.7094], ["Ti", 0.0706, 0.0546, 0.4369], ["Ti", 0.8389, 0.2881, 0.9995], ["O", 0.974, 0.9094, 0.4497], ["O", 0.7867, 0.2279, 0.4238], ["O", 0.3103, 0.6398, 0.8628], ["O", 0.6187, 0.4703, 0.8639], ["O", 0.3169, 0.9493, 0.1502], ["Ti", 0.6843, 0.083, 0.3735], ["O", 0.4698, 0.8058, 0.2068], ["Ti", 0.1321, 0.6211, 0.1558], ["Ti", 0.1578, 0.9049, 0.1592], ["O", 0.4257, 0.9082, 0.956], ["Ti", 0.7229, 0.5146, 0.7435], ["O", 0.5226, 0.1859, 0.9787], ["Ti", 0.8901, 0.2076, 0.2431], ["O", 0.3082, 0.6183, 0.264], ["O", 0.7689, 0.5323, 0.2991], ["O", 0.6968, 0.9107, 0.9717], ["O", 0.7247, 0.1591, 0.6566], ["Ti", 0.1658, 0.6942, 0.7898], ["O", 0.7805, 0.081, 0.2514], ["O", 0.7122, 0.7155, 0.1257], ["Ti", 0.6885, 0.7599, 0.9743], ["O", 0.0922, 0.5384, 0.2935], ["O", 0.5072, 0.2463, 0.7326], ["O", 0.4523, 0.5322, 0.7131], ["O", 0.9417, 0.483, 0.4957], ["Zn", 0.9401, 0.6076, 0.6076], ["O", 0.5777, 0.378, 0.4498], ["O", 0.738, 0.2742, 0.1244], ["Ti", 0.4014, 0.5017, 0.138], ["O", 0.1485, 0.3092, 0.9807], ["O", 0.4429, 0.7914, 0.6515], ["Ti", 0.6907, 0.2841, 0.533], ["O", 0.2378, 0.5033, 0.0925], ["O", 0.3691, 0.1155, 0.3802], ["O", 0.0408, 0.1362, 0.8422], ["Zn", 0.3999, 0.3685, 0.6799], ["O", 0.7523, 0.21, 0.8933], ["O", 0.4073, 0.0261, 0.6127], ["Ti", 0.4067, 0.066, 0.0168], ["O", 0.5788, 0.1575, 0.5032]]}, "structure_after_r2scan": {"lattice_angstrom": [[11.387, -0.081, -0.414], [-0.081, 11.016, 0.113], [-0.414, 0.113, 11.749]], "sites_fractional": [["Zn", 0.5696, 0.2998, 0.875], ["Ti", 0.6781, 0.6623, 0.2548], ["O", 0.4411, 0.6205, 0.0589], ["Ti", 0.5152, 0.6466, 0.6298], ["O", 0.8652, 0.7658, 0.6008], ["O", 0.0811, 0.997, 0.0712], ["Zn", 0.8867, 0.8131, 0.7674], ["Ti", 0.2955, 0.8599, 0.5724], ["Zn", 0.722, 0.0428, 0.8513], ["O", 0.4701, 0.1069, 0.1743], ["Ti", 0.4575, 0.2763, 0.4098], ["O", 0.2277, 0.167, 0.679], ["O", 0.985, 0.0829, 0.5853], ["O", 0.5978, 0.2523, 0.3046], ["O", 0.9124, 0.3502, 0.292], ["O", 0.4988, 0.377, 0.126], ["O", 0.5623, 0.7176, 0.8902], ["O", 0.1956, 0.9856, 0.5145], ["O", 0.2169, 0.4478, 0.5235], ["Zn", 0.6479, 0.426, 0.3356], ["O", 0.7289, 0.3932, 0.6873], ["O", 0.1485, 0.1975, 0.4509], ["O", 0.4831, 0.6315, 0.4785], ["Ti", 0.0733, 0.1673, 0.6991], ["O", 0.0088, 0.5955, 0.0642], ["Ti", 0.8256, 0.0628, 0.6107], ["O", 0.3747, 0.2833, 0.5357], ["O", 0.0879, 0.7542, 0.225], ["O", 0.1143, 0.5482, 0.8815], ["O", 0.832, 0.9723, 0.7419], ["O", 0.5415, 0.5674, 0.2706], ["Ti", 0.9439, 0.5022, 0.3542], ["Zn", 0.2422, 0.4698, 0.3704], ["Ti", 0.8401, 0.8161, 0.4563], ["O", 0.2303, 0.7499, 0.0801], ["O", 0.3895, 0.4242, 0.925], ["Ti", 0.2255, 0.4296, 0.9154], ["Ti", 0.5259, 0.103, 0.6655], ["O", 0.9446, 0.6915, 0.3949], ["Ti", 0.4324, 0.7066, 0.3452], ["Ti", 0.0807, 0.7924, 0.3778], ["Zn", 0.4743, 0.8525, 0.8138], ["O", 0.7074, 0.7658, 0.3701], ["O", 0.0225, 0.3151, 0.6747], ["O", 0.3838, 0.855, 0.399], ["O", 0.2638, 0.1135, 0.9864], ["Ti", 0.1211, 0.4465, 0.6298], ["O", 0.1504, 0.9469, 0.3094], ["O", 0.1098, 0.6131, 0.661], ["Ti", 0.278, 0.1383, 0.5364], ["Ti", 0.9612, 0.5952, 0.9043], ["O", 0.006, 0.1229, 0.2783], ["O", 0.5623, 0.9972, 0.7795], ["O", 0.8178, 0.7016, 0.8876], ["Ti", 0.421, 0.9908, 0.3038], ["Ti", 0.4607, 0.5683, 0.8858], ["O", 0.8499, 0.4571, 0.9311], ["Ti", 0.0974, 0.1448, 0.9851], ["Ti", 0.3912, 0.7793, 0.0795], ["O", 0.6674, 0.6347, 0.6858], ["Ti", 0.5753, 0.2375, 0.1364], ["O", 0.0334, 0.7514, 0.8424], ["O", 0.2304, 0.406, 0.7545], ["O", 0.7644, 0.9743, 0.4912], ["O", 0.9471, 0.216, 0.0599], ["O", 0.1993, 0.7505, 0.4793], ["O", 0.5748, 0.9915, 0.3439], ["O", 0.8993, 0.5535, 0.7527], ["O", 0.3739, 0.3847, 0.3091], ["O", 0.2229, 0.8338, 0.7024], ["Ti", 0.0711, 0.0584, 0.4103], ["Ti", 0.8232, 0.3034, 0.9863], ["O", 0.9719, 0.9113, 0.4225], ["O", 0.7899, 0.2151, 0.4917], ["O", 0.3204, 0.6583, 0.8554], ["O", 0.612, 0.4738, 0.8792], ["O", 0.3253, 0.944, 0.1584], ["Ti", 0.6837, 0.1047, 0.3859], ["O", 0.4891, 0.7894, 0.2148], ["Ti", 0.1386, 0.6068, 0.1521], ["Ti", 0.1647, 0.896, 0.1602], ["O", 0.4246, 0.9009, 0.9713], ["Ti", 0.7385, 0.5177, 0.7816], ["O", 0.5198, 0.1773, 0.9885], ["Ti", 0.8898, 0.2117, 0.2156], ["O", 0.3137, 0.6166, 0.2764], ["O", 0.7767, 0.5361, 0.3083], ["O", 0.7211, 0.9207, 0.9685], ["O", 0.7023, 0.1467, 0.6759], ["Ti", 0.1714, 0.6991, 0.784], ["O", 0.7736, 0.1085, 0.267], ["O", 0.7193, 0.7075, 0.1184], ["Ti", 0.7034, 0.7658, 0.9705], ["O", 0.0914, 0.522, 0.2889], ["O", 0.4947, 0.2468, 0.7317], ["O", 0.4452, 0.5323, 0.7157], ["O", 0.9707, 0.4781, 0.5038], ["Zn", 0.9353, 0.6093, 0.6034], ["O", 0.5827, 0.3866, 0.4796], ["O", 0.7351, 0.2875, 0.1127], ["Ti", 0.4009, 0.4944, 0.1705], ["O", 0.1403, 0.307, 0.9652], ["O", 0.4404, 0.7887, 0.6559], ["Ti", 0.6834, 0.2868, 0.5744], ["O", 0.2475, 0.4915, 0.0965], ["O", 0.3707, 0.1222, 0.3786], ["O", 0.0408, 0.1129, 0.8451], ["Zn", 0.3751, 0.3708, 0.6818], ["O", 0.7357, 0.2153, 0.8903], ["O", 0.3952, 0.0196, 0.6014], ["Ti", 0.4035, 0.0601, 0.0307], ["O", 0.5693, 0.1601, 0.5077]]}, "run_times": ["r²SCAN and HSE06 on the channel in our DFT code, 2 runs (3 to 12 atoms): 22 to 28 s each on 16 vCPUs (AMD EPYC, Intel Xeon).", "melt and quench of the film with PET-MAD, 16 runs (138 atoms): 922 to 3,727 s each on 4 vCPUs (AMD EPYC, Intel Xeon).", "relaxation of the sheet on the film with PET-MAD and D3, 16 runs (174 atoms): 472 to 1,337 s each on 4 vCPUs (AMD EPYC).", "r²SCAN+rVV10 relaxation of the stack in our DFT code, 15 runs (174 atoms): 68 to 162 s each on 16 vCPUs (AMD EPYC, Intel Xeon).", "melt, quench and vibrations of the glass with PET-MAD, on its energy's gradient, 6 runs (112 atoms): 3,779 to 4,234 s each on 4 vCPUs (AMD EPYC).", "r²SCAN relaxation of the glass in our DFT code, 6 runs (112 atoms): 154 to 722 s each on 16 vCPUs (AMD EPYC).", "levels of the glass in our DFT code, once with HSE06 and twice with dielectric-dependent PBE0, 6 runs (112 atoms): 356 to 622 s each on 16 vCPUs (AMD EPYC).", "r²SCAN+rVV10 relaxation of the stack in our DFT code, with no result as it stopped with an error, 2 runs: 133 to 184 s each on 16 vCPUs (AMD EPYC)."]}